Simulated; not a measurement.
{"formula": "Mg4Ir7Ge6", "space_group": "Im-3m", "property": "plasma frequency and Fermi velocity", "method": {"name": "r²SCAN", "program": "The DFT code and BoltzTraP2 26.3.1", "known_error": "In our tests on 28 metals, its plasma frequencies missed the measured ones by 13% in the median and were mostly too high, most of all in the magnets Fe and FeSn, at 1.7 and 2.6 times the measured."}, "notes": ["BoltzTraP2 interpolated the bands from 84 irreducible k-points. The sums over the Fermi surface are at 300 K, without spin–orbit coupling. The plasma frequency is Drude's, unscreened. All electrons are taken to have one mean free path λ, which isn't calculated. Correlations that make electrons heavier are left out."], "structure": {"cell": {"a": 8.094}, "sites": [["Mg", "8c", 0.25, 0.25, 0.25], ["Ir", "2a", 0, 0, 0], ["Ir", "12d", 0.25, 0, 0.5], ["Ge", "12e", 0.3095, 0, 0]], "relaxed_in": "r²SCAN", "starting_structure": "a calculated one from the Alexandria database"}, "values": {"plasma_frequency_eV": 2.64, "rms_fermi_velocity_1e5_m_per_s": 3.1, "resistivity_times_mean_free_path_1e-16_ohm_m2": 25.3}, "ground_state": {"method": "r²SCAN", "program": "dft", "energy_above_hull_meV_per_atom": 0, "magnetic_order": "none"}, "notes_on_the_results": {"notes": ["On their own k-mesh, these sums have 0.43 states per eV and atom at the Fermi level."]}, "run_times": {"this_property": ["r²SCAN single point with band energies (17 atoms, 6×6×6 k-mesh, bands at 20 k-points): 25 s on 4 vCPUs (AMD EPYC).", "r²SCAN single point with band energies, 4 runs (17 atoms, 6×6×6 k-mesh): from 8 s (bands at 47 k-points) to 40 s (bands at 320 k-points) on 16 vCPUs (AMD EPYC), summing to 91 s.", "BoltzTraP2, band interpolation and Boltzmann transport, 3 runs (17 atoms, 8 bands): from 3 s (20 irreducible k-points) to 3 s (84 irreducible k-points) on 4 vCPUs (Intel Xeon), summing to 9 s.", "Together these used 27 vCPU-minutes."]}}